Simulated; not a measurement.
{"material": "amorphous C₄₄B₃₅Si₂₁ at 2.629 g/cm³", "nominal_atomic_percent": {"B": 35.0, "C": 44.0, "Si": 21.0}, "how_its_cells_were_made": "Learned potentials (NEPs) cooled 6 melts of about 100 atoms (starting temperature 3500 to 4000 K) at 8.4 to 130 K/ps, at the stated density. Of several coolings of each, the amorphous one of lowest energy was annealed by the learned potential PET-MAD. The amorphous ones were 5 from the NEP fitted to PBEsol. VASP, in r²SCAN+rVV10 without spin, then relaxed each glass's atoms at 0 K. Springs hindered gas molecules from forming while it was hot. The density is an input. So fast a quench leaves far more dangling bonds than a real film has, and the composition may really crystallise or unmix.", "remarks": ["Some of these results are doubtful; see the notes after them."], "cell": "Number 5 of 5. One cell's values scatter about the glass's.", "atoms_in_the_cell": {"B": 36, "C": 45, "Si": 21}, "structure": {"method": "A learned potential's quench, last relaxed in r²SCAN+rVV10 by our DFT code.", "cubic_cell_side_angstrom": 9.864, "positions_angstrom": {"B": [[4.97, 2.48, 0.7], [2.25, 2.58, 2.78], [9.68, 0.26, 0.43], [9.76, 3.98, 3.38], [6.09, 3.32, 7.4], [2.9, 6.57, 4.43], [8.74, 5.7, 1.78], [6.86, 1.72, 2.51], [4.24, 1.82, 8.36], [2.45, 3.21, 0.38], [5.72, 9.5, 4.38], [0.23, 4.34, 8.39], [7.63, 4.22, 5.99], [3.64, 1.02, 5.52], [0.72, 7.44, 0.76], [8.57, 1.66, 6.08], [1.33, 2.33, 5.42], [9.68, 7.02, 7.39], [8.47, 3.82, 8.51], [8.53, 2.86, 3.76], [8.26, 9.48, 4.96], [3.03, 2.05, 7.34], [5.21, 7.6, 6.1], [1.21, 4.37, 4.52], [4.79, 5.1, 9.52], [7.02, 4.17, 0.57], [1.48, 5.01, 1.53], [1.01, 5.39, 5.95], [1.48, 8.88, 8.36], [4.2, 4.67, 7.46], [7.48, 7.87, 3.06], [8.55, 5.79, 4.28], [3.0, 3.22, 8.61], [8.17, 8.8, 0.78], [3.4, 8.71, 6.75], [4.78, 7.35, 3.47]], "C": [[2.41, 0.95, 2.56], [0.3, 1.65, 6.38], [4.94, 3.84, 3.86], [4.68, 6.4, 2.2], [1.78, 6.39, 0.62], [9.7, 8.47, 1.18], [7.37, 4.24, 7.55], [8.33, 1.78, 2.63], [2.6, 3.89, 1.79], [1.23, 0.27, 9.37], [2.17, 7.62, 3.31], [5.19, 0.95, 5.16], [4.94, 8.79, 7.13], [0.71, 5.67, 7.56], [1.14, 2.86, 3.89], [9.75, 9.49, 4.27], [7.83, 0.31, 6.39], [4.76, 8.93, 3.34], [5.92, 1.38, 1.27], [3.94, 8.89, 0.61], [7.1, 8.58, 4.44], [2.73, 7.93, 8.03], [0.01, 5.23, 4.79], [7.58, 5.63, 0.73], [3.46, 4.8, 8.7], [2.43, 5.19, 5.05], [8.21, 9.85, 9.48], [3.62, 2.14, 0.0], [2.82, 2.31, 5.79], [4.5, 6.82, 4.9], [5.44, 3.99, 0.63], [8.62, 6.75, 3.05], [0.03, 4.61, 1.91], [9.5, 1.41, 1.65], [5.07, 4.21, 6.47], [7.83, 2.84, 5.22], [1.09, 3.3, 9.28], [7.33, 5.51, 5.12], [7.99, 3.09, 9.82], [8.11, 7.24, 7.54], [5.44, 6.52, 9.22], [2.75, 9.55, 5.58], [6.94, 8.38, 1.65], [5.83, 1.88, 8.07], [0.35, 8.55, 7.32]], "Si": [[5.98, 0.52, 6.75], [9.6, 3.08, 0.83], [5.4, 9.49, 1.67], [7.14, 7.19, 5.93], [2.73, 0.52, 0.65], [1.21, 1.72, 8.12], [7.04, 1.49, 9.56], [6.11, 2.35, 4.27], [0.57, 1.08, 3.14], [5.55, 5.25, 4.94], [3.66, 3.79, 5.25], [6.17, 6.77, 1.06], [2.18, 6.23, 8.56], [4.42, 4.5, 2.19], [4.42, 8.07, 8.8], [0.25, 7.97, 3.1], [3.15, 7.35, 1.6], [0.89, 9.66, 5.89], [3.0, 9.33, 3.71], [8.5, 9.1, 7.79], [7.18, 5.97, 8.58]]}}, "density": {"method": "It's an input.", "g_per_cm3": 2.63}, "pressure": {"method": "The static pressure at that density, in r²SCAN+rVV10 by our DFT code.", "known_error": "It was within 1.5 GPa of VASP's in 19 films. It depends on the quench, and isn't a prediction of a deposited film's stress.", "gpa": -4.1}, "thermal_conductivity": {"method": "Calculated by the harmonic theory of Allen and Feldman, in r²SCAN+rVV10 without spin, by our plane-wave PAW DFT code. That relaxed the cell's atoms again at its volume, to 0.003 eV/Å, and found its force constants by perturbation theory, at 500 eV and the k-point (¼, ¼, ¼). They were interpolated to 4×4×4 wavevectors, with the long-ranged forces of the Born charges. A mode's diffusivity sums its couplings to the others by the heat flux, and we gave that sum's delta function a Gaussian's standard deviation of 2 meV, which is four spacings of the lower half of the modes. The modes have Bose–Einstein statistics, and the structure is frozen at every temperature. Anharmonicity, the long free paths of sound waves, any electrons' heat and a film's interfaces are left out.", "known_error": "It failed its check, and can read far too low. For 17 films of silicon nitride, silicon and carbon at room temperature, it gave a median 0.7 of the measured value, and 0.4 to 1.0 for eight in ten. It told them apart no better than one constant does. Hydrogenated silicon came out at a third of the measured value, and a bulk diamond-like carbon at under a tenth. Three carbon films read 0.8 to 1.5 at room temperature, and 0.4 to 0.9 at 100 K.", "cautions": ["Some of these results are doubtful; see the notes after them."], "at_300_k_w_per_m_k": 1.62, "along_x_y_and_z_at_300_k_w_per_m_k": [1.76, 1.52, 1.58], "by_temperature_w_per_m_k": {"100 K": 0.552, "150 K": 0.925, "200 K": 1.22, "250 K": 1.45, "300 K": 1.62, "400 K": 1.84, "500 K": 1.98, "600 K": 2.06}, "notes_on_the_results": {"cautions": ["In this cell, halving or doubling the Gaussian changes the value at 300 K by 15%.", "In this cell, halving or doubling the Gaussian changes the value at 100 K by 35%."]}}, "dielectric_response": {"method": "Perturbation theory in r²SCAN+rVV10 by our DFT code, on a shifted 2×2×2 mesh, with the ions' part from the harmonic modes at Γ. One soft mode can dominate that part in a cell.", "known_error": "These weren't checked against measurements, and defect levels in a quenched cell's gap can inflate them. In 16 cells the electronic constant was a median 7% above that of a method in VASP, and the static one 11%.", "electronic_dielectric_constant": 8.45, "static_dielectric_constant": 12.2, "mean_born_charges_e": {"B": 1.43, "C": -2.43, "Si": 2.76}}, "notes_on_the_results": {"remarks": ["1 of the 6 melts ended with crystallites or stacked layers, and is left out."]}, "run_times": ["r²SCAN+rVV10 relaxation, perturbation theory with a field and Allen–Feldman sums in our DFT code (102 atoms): 454 s on 16 vCPUs (AMD EPYC)."]}